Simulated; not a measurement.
{"formula": "C7H9N", "space_group": "P4_3", "property": "Bader charges", "method": {"name": "r²SCAN+rVV10, with Bader's analysis of the density", "program": "our DFT code", "known_error": "In our tests on over 100 crystals, our DFT code's and VASP's mean charges of an element differed by 0.01 e in the median, and by about 0.3 e at most, in perchlorates, where our DFT code's match a calculation with all the electrons."}, "notes": ["Sites are numbered by element in the order of the structure's list, and are given only where an element's atoms differ by 0.05 e or more.", "A Bader charge is not an oxidation state: in a salt it's usually smaller, and in an alloy it also counts how the atoms share the space.", "Our own script averages the atoms' charges, and gives any maximum of the density on a bond between two like atoms of a non-metal or metalloid to those atoms.", "The remaining notes are on the crystal's structure and ground state.", "In a crystal of molecules, the gap in r²SCAN+rVV10 was typically 35 to 45% narrower than by G₀W₀ in our tests."], "structure": {"cell": {"a": 10.331, "c": 5.338}, "sites": [["C", "4a", 0.0035, 0.2241, 0.0085], ["C", "4a", 0.0984, 0.3356, 0], ["C", "4a", 0.0964, 0.4207, 0.7973], ["C", "4a", 0.1828, 0.5237, 0.7839], ["C", "4a", 0.189, 0.356, 0.1899], ["C", "4a", 0.2715, 0.5447, 0.9759], ["C", "4a", 0.2744, 0.4599, 0.1785], ["H", "4a", 0.0325, 0.146, 0.3604], ["H", "4a", 0.0255, 0.4076, 0.6492], ["H", "4a", 0.0471, 0.1399, 0.9157], ["H", "4a", 0.0804, 0.7498, 0.393], ["H", "4a", 0.0793, 0.7408, 0.8494], ["H", "4a", 0.1809, 0.5871, 0.6221], ["H", "4a", 0.1908, 0.2915, 0.3505], ["H", "4a", 0.3377, 0.6262, 0.969], ["H", "4a", 0.3434, 0.4755, 0.3287], ["N", "4a", 0.0419, 0.8174, 0.7548]], "relaxed_in": "r²SCAN+rVV10", "starting_structure": "a measured one from the Crystallography Open Database"}, "values": {"mean_charges_e": {"C": 0.01, "H": 0.12, "N": -1.15}, "charges_of_unlike_sites_e": {"C1": 0.37, "C2": -0.03, "C3": -0.05, "C4": -0.07, "C5": -0.06, "C6": -0.06, "C7": -0.05, "H1": 0.43, "H2": 0.05, "H3": 0.04, "H4": 0.01, "H5": 0.36, "H6": 0.05, "H7": 0.05, "H8": 0.06, "H9": 0.04}, "mean_basin_volumes_Å3": {"C": 10.6, "H": 5.8, "N": 15.2}}, "ground_state": {"method": "r²SCAN+rVV10", "program": "our DFT code", "energy_above_hull_meV_per_atom": 129, "magnetic_order": "none"}, "notes_on_the_results": {"notes": ["The remaining notes are on the crystal's structure and ground state.", "Its volume ends 8% smaller than in the measured structure from which it began. The calculation leaves out thermal and zero-point expansion."]}, "run_times": {"this_property": ["Our DFT code, r²SCAN+rVV10 single point with Bader charges (68 atoms, 72 k-points): 45 s on 16 vCPUs (Intel Xeon)."]}}